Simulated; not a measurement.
{"formula": "YSc2Mg", "space_group": "P4mm", "property": "electric field gradients and quadrupole couplings", "method": {"name": "r²SCAN", "program": "dft", "known_error": "In our tests on 74 crystals, none a known magnet or with a U, 83 quadrupole couplings lay typically 10% from the measured ones, but small ones can be far off, and in four salts with nearly degenerate d orbitals Fe's Mössbauer splittings were mostly 1.6 to 3 times too large."}, "notes": ["The gradients are for atoms at rest. Vzz is the tensor's principal value of largest size. A coupling is the size of eQVzz/h, for the isotope's tabulated quadrupole moment Q (Stone, IAEA, INDC(NDS)-0833, 2021). A site's number counts its element's sites in the structure's order.", "The gradients are those of the magnetic state, whose order, uneven filling of the orbitals or slight distortion can give a site a gradient or an asymmetry that the structure's symmetry forbids. Where it makes a site's atoms differ, the largest is given. An NQR line leaves out the hyperfine field of that order, which would split it.", "The remaining notes are on the crystal's structure and ground state.", "r²SCAN can give a metal moments that are too large, or that the real one lacks, and can choose the wrong order."], "caution": "Some of these results are doubtful; see the notes after them.", "values": {"sites": {"Y": {"Vzz_1e21_V_per_m2": -2.49, "asymmetry": 0.0}, "Sc1": {"Vzz_1e21_V_per_m2": 0.83, "asymmetry": 0.0, "Vzz_axis": "along c", "isotope": "45Sc", "quadrupole_coupling_size_MHz": 4.39, "highest_NQR_line_MHz": 0.941}, "Sc2": {"Vzz_1e21_V_per_m2": 1.06, "asymmetry": 0.0, "Vzz_axis": "along c", "isotope": "45Sc", "quadrupole_coupling_size_MHz": 5.64, "highest_NQR_line_MHz": 1.21}, "Mg": {"Vzz_1e21_V_per_m2": -0.58, "asymmetry": 0.0, "isotope": "25Mg", "quadrupole_coupling_size_MHz": 2.8, "highest_NQR_line_MHz": 0.84}}}, "structure": {"cell": {"a": 3.543, "c": 8.425}, "sites": [["Y", "1a", 0, 0, 0], ["Sc", "1a", 0, 0, 0.4955], ["Sc", "1b", 0.5, 0.5, 0.7293], ["Mg", "1b", 0.5, 0.5, 0.2674]], "relaxed_in": "r²SCAN", "starting_structure": "a calculated one from the Alexandria database"}, "ground_state": {"method": "r²SCAN", "program": "dft", "energy_above_hull_meV_per_atom": 54, "magnetic_order": "ferrimagnetic", "kind_of_order_is_decided_in_this_method": false}, "notes_on_the_results": {"notes": ["At Y and Mg, a coarser mesh of k-points may change the gradient by up to a quarter, or by 0.04 × 10²¹ V/m² where it is small.", "The remaining notes are on the crystal's structure and ground state.", "The magnetic order is undecided, since the lowest states are too close to rank with confidence."]}, "run_times": {"this_property": ["r²SCAN single point with electric field gradients, 2 runs (4 atoms, spin-polarised): 58 s (3,584 k-points) and 98 s (9,216 k-points) on 16 vCPUs (AMD EPYC)."]}}